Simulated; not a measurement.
{"formula": "Sr4P3", "space_group": "I-43d", "property": "electric field gradients and quadrupole couplings", "method": {"name": "r²SCAN+rVV10", "program": "dft", "known_error": "In our tests on 74 crystals, 83 quadrupole couplings of various elements lay typically 10% from the measured ones, and within 25% four times in five, though small ones can be far off."}, "notes": ["The gradients are for atoms at rest. Vzz is the tensor's principal value of largest size. A coupling is the size of eQVzz/h, for the isotope's tabulated quadrupole moment Q (Stone, IAEA, INDC(NDS)-0833, 2021)."], "caution": "Some of these results are doubtful; see the notes after them.", "structure": {"cell": {"a": 9.216}, "sites": [["Sr", "16c", 0.0696, 0.0696, 0.0696], ["P", "12a", 0.375, 0, 0.25]], "relaxed_in": "r²SCAN+rVV10", "starting_structure": "a calculated one from the Alexandria database"}, "values": {"sites": {"Sr": {"Vzz_1e21_V_per_m2": -2.77, "asymmetry": 0.0, "Vzz_axis": "along ⟨111⟩", "isotope": "87Sr", "quadrupole_coupling_size_MHz": 20.4, "highest_NQR_line_MHz": 3.4}, "P": {"Vzz_1e21_V_per_m2": 1.63, "asymmetry": 0.0}}}, "ground_state": {"method": "r²SCAN+rVV10", "program": "dft", "energy_above_hull_meV_per_atom": 55, "magnetic_order": "none"}, "notes_on_the_results": {"notes": ["Among the atoms of Sr, Vzz lies along 4 different directions.", "At P, a coarser mesh of k-points may change the gradient by up to a quarter, or by 0.04 × 10²¹ V/m² where it is small."]}, "run_times": {"this_property": ["r²SCAN+rVV10 single point with electric field gradients, 2 runs (14 atoms): 7 s (7×7×7 k-mesh) and 10 s (8×8×8 k-mesh) on 16 vCPUs (AMD EPYC)."]}}